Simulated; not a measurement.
{"formula": "Sr2TiO3F2", "space_group": "P4/nmm", "property": "point defect", "of": {"defect": "O vacancy", "site": ["O", "4f", 0.75, 0.25, 0.2948]}, "method": {"name": "HSE06 supercell at one k-point, with the atoms held where r²SCAN left them after a search in PBEsol, and corrected for its size", "program": "VASP 6.6.1, with our DFT code for the band gap and the permittivities, and pydefect 0.10.1 for the correction", "known_error": "Seven anion vacancies' levels were 0.5 eV from measured ones on average."}, "notes": ["In such a compound of Ti, HSE06's gap may be too wide as well as too narrow, and the levels' depths err with it.", "The remaining notes are on the crystal's structure and ground state.", "The gap in r²SCAN is typically 20 to 30% too narrow, by our tests."], "caution": "Some of these results are doubtful; see the notes after them.", "structure": {"origin_choice": 2, "cell": {"a": 3.778, "c": 15.694}, "sites": [["Sr", "2c", 0.25, 0.25, 0.0967], ["Sr", "2c", 0.25, 0.25, 0.3966], ["Ti", "2c", 0.25, 0.25, 0.7372], ["O", "2c", 0.25, 0.25, 0.8484], ["O", "4f", 0.75, 0.25, 0.2948], ["F", "2a", 0.75, 0.25, 0], ["F", "2c", 0.25, 0.25, 0.5566]], "relaxed_in": "r²SCAN", "starting_structure": "a calculated one from the Materials Cloud three-dimensional crystals database, as copied in the data set Massive Atomic Diversity"}, "values": {"host_band_gap_eV": 3.96, "stable_charges": [2, 1, 0], "further_charges_may_be_stable": true, "transition_levels": [{"charges": "+2/+1", "above_valence_band_eV": 2.63, "below_conduction_band_eV": 1.33}, {"charges": "+1/0", "above_valence_band_eV": 3.29, "below_conduction_band_eV": 0.67}]}, "ground_state": {"method": "r²SCAN", "program": "our DFT code", "energy_above_hull_meV_per_atom": 75, "magnetic_order": "none"}, "notes_on_the_results": {"notes": ["Charges from +2 to 0 were calculated, in a supercell of 128 atoms whose images lie 10.7 Å apart. There, at one mean-value k-point, away from Γ, VASP relaxed seven defect structures with PBEsol, and then, with r²SCAN, the best at each charge that the defect held. A relaxation stops, often at its first step in the second functional, once it is predicted to gain under 4 meV more in the first or 8 meV in the second, and that gain is counted. One that runs out of steps may have up to 50 meV left. The size correction (after Kumagai and Oba) uses a static permittivity of 10 to 22 by axis. Of two sites it is on the one that is lowest at a charge of +2, by 0.89 eV in PBEsol. Its other charges were started only there, and on another site its levels may differ.", "VASP then ran HSE06 on three of the defect's structures and on the perfect cell, with the atoms held. Those are the states that were stable in r²SCAN or might become so, and the hybrid hasn't tested any other charge. The valence-band top is the perfect cell's highest level, moved by r²SCAN's step from its k-point to the true top, and the gap of 4.0 eV is HSE06's by our DFT code.", "As the Fermi level rises through the gap, the defect's charge goes from +2 to +1, then 0. (+2/+1) lies 2.63 eV above the valence-band top and 1.33 eV below the conduction-band bottom. (+1/0) lies 3.29 eV above the valence-band top and 0.67 eV below the conduction-band bottom. No negative state was found to be stable in the gap.", "Counting from the valence-band top, the study from r²SCAN's energies, in the same gap, has (+2/+1) at 2.48 eV; (+1/0) at 3.21 eV.", "At a charge of +2, its 2 nearest Ti (at first 1.95 Å away) move about 0.25 Å outwards. At a charge of +1, with one unpaired electron and 69% of the atoms' spin on two Ti, its 2 nearest Ti (at first 1.95 Å away) move about 0.15 Å outwards. At a charge of 0, its 2 nearest Ti (at first 1.95 Å away) move about 0.05 Å outwards.", "No run was made at a negative charge, since the search stops where PBEsol shows no level of the defect's own for more electrons, so such a state isn't ruled out."]}, "run_times": {"this_property": ["Our DFT code, r²SCAN single point (16 atoms, 36 k-points): 7 s on 4 vCPUs (AMD EPYC).", "Our DFT code, HSE06 single point with band energies (16 atoms, 36 k-points, bands at 2 k-points): 45 s on 16 vCPUs (AMD EPYC).", "Our DFT code, r²SCAN single point with band energies (16 atoms, 98 k-points, bands at 4 k-points): 12 s on 4 vCPUs (AMD EPYC).", "Our DFT code, r²SCAN DFPT Γ-point phonons, permittivity and Born charges with their ground state (16 atoms, 36 k-points, further k-points of its own for the field's response): 26 s on 16 vCPUs (AMD EPYC).", "pydefect, finite-size charge corrections, 8 runs: 2 to 4 s each on 4 vCPUs, summing to 24 s.", "Its runs, timed or not, include those on the perfect crystal, and the semilocal search for the defect's structures."]}}